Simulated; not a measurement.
{"property": "core-level binding energies and their shifts (XPS)", "surface": "amorphous Al₂O₃ with 7.2 F per nm²", "species": "MeOH (methanol), adsorbed whole. Its O is bonded to 1 Al of the surface.", "structure_from": "r²SCAN+rVV10 in our DFT code relaxed it, after a search with a learned potential. It's the lowest structure found in which the adsorbate stays whole, and its reactions, which may lead lower, weren't searched for. In that functional it lies at -1.58 eV from the clean slab and the free adsorbate.", "series": ["Core levels after adsorption of water and the alcohols, ROH, on amorphous Al₂O₃ with 7.2 F per nm², changing the group R", "Core levels after adsorption of MeOH on amorphous Al₂O₃, changing how the surface is ended"], "slab": "The slab was cut from a glass that the learned potential PET-MAD-S 1.6 quenched from the melt, and that r²SCAN+rVV10 relaxed to zero stress. Its lower part is held, and carries three split water molecules. That potential placed the water, and annealed the slab, and r²SCAN+rVV10 then chose among several forms. The top's F atoms took the places of the hydroxyls from four split water molecules. Here its cell has 36 Al, 54 O, 8 F, 10 H and C in all, on 1.11 nm², which makes 0.90 of the added species per nm². This is one patch of 1.1 nm² of one glass, whose sites differ from each other and from other patches'. The clean face is metastable, as a rearranged form of a slab of 103 atoms lies about 1.2 eV lower in r²SCAN+rVV10.", "definition": "A binding energy is the energy that takes one electron out of that atom's core shell, with the other electrons relaxed and the nuclei held, as in the main line of an X-ray photoelectron spectrum (XPS). It counts from the clean face's vacuum level, with the substrate's own lines held where they are on the clean face, as spectra are aligned in practice. A measured spectrum counts from the sample's Fermi level, and so lies several eV lower, so it's the distances between the lines here, the substrate's included, that compare with one. A shift is this line less the other, so that a positive one is a higher binding energy. Its initial-state part is the change in the depth of the shell's Kohn–Sham level without a hole, and its final-state part is the rest, which is negative where the hole is better screened. Satellites, multiplets and vibrations are left out.", "method": "Plane-wave PAW DFT in VASP 6.6.1, in r²SCAN, HSE06 and PBEsol, all on that one structure, with a cutoff of 450 eV, real-space projectors, Gaussian smearing of 0.05 eV, the Γ point, and the Coulomb kernel cut off across the vacuum. The PAW files are Al_GW, O, F, H and C. Each energy is the difference of two self-consistent total energies, with and without the hole (ΔSCF). The hole is spherical and has no spin, and the rest of the core is frozen. The runs have no spin. The electron leaves the slab. Our own classical correction turns the thin slab, with a hole in every cell, into a thick solid with one hole. It treats the hole as a charge in a layered dielectric (after Komsa and Pasquarello, Phys. Rev. Lett. 110, 095505, 2013), whose permittivity is the slab's own answer to a field in r²SCAN. With a hole the bands' fillings are held, with few or no empty bands, so VASP's warnings of too few bands and of their order are expected. The energy is minimised until a step gains under 3 meV, or for at most 16 steps (twice, if those still gain over 30), in PBEsol from the ground state's orbitals, and then in each other functional from the last one's. That aims at the state which grows out of the ground state, though where the hole pulls an empty level down, electrons can drift into it. Charges are Bader's, from critic2, and count the hole's own. They're only a rough guide to a shift, since a hole makes its atom's basin swell, and the border between two atoms of one element moves easily. So a species' gain of Bader electrons overstates what the hole draws from the slab, most of all where its atom is bonded to the surface. A bond here is a distance within about 0.4 Å of the sum of two covalent radii.", "scale": "The calculation gives only differences, so each functional is made to match one measured line of each element, which no shift depends on: O 1s at 539.9 eV in H2O gas (as given by Ozaki et al., 2016); C 1s at 290.84 eV in CH4 gas (as given by Wang and Chong, 2025); Al 2p3/2 at 72.7 eV from the Fermi level in aluminium (as given by Preobrajenski et al., 2021), with HSE06 made to match r²SCAN on AlCl3 gas instead. ", "known_errors": "Our lab check was on OH, water and small molecules on oxides, half of them on TiO₂. r²SCAN missed 14 measured shifts between two lines of one element in one sample by 0.30 eV on average, or 11% of their mean size (HSE06 by 0.31 eV and PBEsol by 0.29 eV), and by 1.1 at most, and had the right sign in 14 of the 14 of 0.2 eV or more. It missed 4 distances between lines of unlike elements by 0.34 eV on average, or 0.16% (HSE06 by 0.26 eV and PBEsol by 0.53 eV), and by 0.5 at most. That met our own marks. It had no case like this one, with such a species on this sort of substrate, so these values' errors may be larger. The scale of Al is set in a metallic crystal, and carries over to other materials less well. On such scales r²SCAN's binding energies of gases were off from measurements by -0.1 to +0.1 eV for Sn, -1.2 to -0.3 eV for Ti, -1.1 to -0.3 eV for Cr, +0.3 to +0.4 eV for Fe and +0.2 to +0.9 eV for Co (at most 0.3%), and no other element was tested. A distance between such a line and another element's has that error too, and shifts between like compounds should be surer. On the molecules by which we chose the PAW files, r²SCAN's shifts differed on average from those of all-electron PySCF, whose whole core relaxes, by 0.03 eV for O (2%; 8 molecules; 0.05 eV in the final-state part alone), 0.05 eV for C (1%; 10 molecules; 0.03 eV in the final-state part alone) and 0.15 eV for Al (6%; 6 molecules; 0.09 eV in the final-state part alone). In tests on a few insulators and semiconductors, a line moved by 0.03 eV on average and 0.16 at most with the holes twice as far apart, at the same coverage (21 holes, in PBEsol); by 0.03 eV on average and 0.10 at most with a thicker slab (9 holes, in PBEsol); by 0.01 eV on average and 0.08 at most with a finer k-mesh (15 holes, in PBEsol); by 0.03 eV on average and 0.13 at most with a cutoff of 600 eV and exact projectors (9 holes, in r²SCAN). Between our thin slabs of one compound, the distance of the substrate's own lines from each other varies by up to about 0.4 eV (0.7 in SrTiO₃). No shift of a surface species from a free molecule was checked against measurements, and such a one also has the error of the face's vacuum level. The lines are for this coverage, and include the field of the species in the other cells. In three PBEsol tests outside metals, a quarter of the coverage moved a line by 0.14 to 0.37 eV, or 14 to 27% of the species' change to the vacuum level. A line also depends on its structure: bonds 0.02 Å shorter moved one molecule's Hf 4f by 0.22 eV.", "substrate": {"about": "Its own lines are of a hole on one atom near the clean slab's middle, which is only 5 Å under its outermost atoms, moved by their initial-state shifts to the mean of that element's atoms there.", "binding_energy_eV": {"Al 2p3/2": {"r²SCAN": 81.18, "HSE06": 81.2, "PBEsol": 80.92}, "O 1s": {"r²SCAN": 537.72, "HSE06": 537.72, "PBEsol": 537.74}}, "standard_deviation_of_those_atoms'_levels_in_r²SCAN_eV": {"Al": 0.41, "O": 0.36}, "electronic_permittivity_in_the_slab's_middle_in_r²SCAN": 2.7, "change_of_the_vacuum_level_from_the_clean_face's_in_r²SCAN_eV": -0.97}, "lines": [{"line": "O 1s", "atom": "O1", "which_is": "O in MeOH, bonded to H and C, and to Al of the surface", "atoms_like_it_with_itself": 1, "bond_lengths_ang": {"H": [0.96], "C": [1.46], "surface Al": [1.93]}, "height_over_the_clean_face's_outermost_heavy_atom_ang": 0.1, "binding_energy_eV": {"r²SCAN": 541.44, "HSE06": 541.46, "PBEsol": 541.42}, "shifts": [{"from": "the substrate's own line", "eV": {"r²SCAN": 3.72, "HSE06": 3.74, "PBEsol": 3.68}, "initial-state_part_in_r²SCAN_eV": 2.42, "final-state_part_in_r²SCAN_eV": 1.3}, {"from": "free MeOH's O bonded to H and C", "eV": {"r²SCAN": 2.34, "HSE06": 2.36, "PBEsol": 2.24}, "initial-state_part_in_r²SCAN_eV": 3.54, "final-state_part_in_r²SCAN_eV": -1.2}], "in_r²SCAN": {"bader_charge_without_and_with_the_hole_e": [-1.26, null], "species'_gain_of_bader_electrons_with_the_hole": 0.1, "correction_for_the_hole's_images_already_included_eV": 3.0}}, {"line": "C 1s", "atom": "C2", "which_is": "C in MeOH, bonded to 3 H and O", "atoms_like_it_with_itself": 1, "bond_lengths_ang": {"H": [1.09, 1.09, 1.09], "O": [1.46]}, "height_over_the_clean_face's_outermost_heavy_atom_ang": 0.8, "binding_energy_eV": {"r²SCAN": 293.66, "HSE06": 293.73, "PBEsol": 293.54}, "shifts": [{"from": "free MeOH's C bonded to 3 H and O", "eV": {"r²SCAN": 1.16, "HSE06": 1.21, "PBEsol": 1.06}, "initial-state_part_in_r²SCAN_eV": 2.07, "final-state_part_in_r²SCAN_eV": -0.91}], "in_r²SCAN": {"bader_charge_without_and_with_the_hole_e": [0.4, -0.63], "species'_gain_of_bader_electrons_with_the_hole": 0.09, "correction_for_the_hole's_images_already_included_eV": 3.09}}, {"line": "Al 2p3/2", "atom": "Al3", "which_is": "surface Al bonded to F and 4 O, and to O of the species", "atoms_like_it_with_itself": 1, "bond_lengths_ang": {"F": [1.82], "O": [1.84, 1.88, 1.93, 2.09], "species O": [1.93]}, "height_over_the_clean_face's_outermost_heavy_atom_ang": -1.8, "binding_energy_eV": {"r²SCAN": 81.92, "HSE06": 81.91, "PBEsol": 81.6}, "shifts": [{"from": "the substrate's own line", "eV": {"r²SCAN": 0.74, "HSE06": 0.71, "PBEsol": 0.67}, "initial-state_part_in_r²SCAN_eV": 0.53, "final-state_part_in_r²SCAN_eV": 0.21}], "in_r²SCAN": {"bader_charge_without_and_with_the_hole_e": [2.53, 2.99], "correction_for_the_hole's_images_already_included_eV": 2.71}}], "agreement_of_the_functionals": {"shifts_whose_sign_they_agree_on": 4, "shifts_whose_sign_they_disagree_on": 0, "their_mean_span": "0.10 eV, or 5% of the shifts' mean size"}, "clean_face's_top_atoms'_binding_energies_in_r²SCAN_eV": ["Al bonded to 2 F and 2 O, 1.0 Å deep: 81.18", "Al bonded to 2 F and 2 O, 2.4 Å deep: 81.94", "O bonded to 3 Al, 2.1 Å deep: 537.58", "O bonded to 3 Al, 2.3 Å deep: 538.76", "Al bonded to 2 F and 3 O, 1.5 Å deep: 81.08", "Al bonded to F and 4 O, 2.0 Å deep: 82.10", "Al bonded to 4 O and 2 F, 2.7 Å deep: 81.97", "Al bonded to 4 O, 2.9 Å deep: 80.53", "Al bonded to 4 O, 2.7 Å deep: 81.53"], "structure": {"about": "In Å, with z along the outward normal. The atoms with lines are numbered, and the rest of the species and the slab's nearest atoms follow.", "cell_ang": [[10.363, 0.0, 0.0], [-0.074, 10.699, 0.0], [0.0, 0.0, 23.0]], "atoms": ["O1 0.00 0.00 0.00", "C2 -0.23 1.27 0.70", "Al3 0.50 -0.10 -1.86", "H 0.53 1.96 0.35", "H -1.22 1.65 0.45", "H -0.12 1.09 1.77", "H -0.67 -0.65 0.25", "F 1.86 1.00 -1.38", "O -1.01 -1.10 -2.22", "O 1.55 -1.66 -1.83", "O -0.68 1.32 -2.42", "O 1.44 0.16 -3.70", "F 1.04 4.15 -0.47", "Al -2.02 0.21 -2.86", "Al 2.80 1.21 -2.89", "Al 2.37 -1.46 -3.52", "Al -0.54 -2.57 -3.04", "Al -0.11 2.74 -3.28", "O 0.88 -2.50 -4.12", "O 3.75 -0.32 -2.76", "O 1.67 2.77 -3.29", "Al 2.25 -3.12 -1.09"]}, "run_times": ["the ground state of a slab in VASP, in PBEsol and then r²SCAN and then HSE06, with its answer to a field (109 atoms): 904 s on 16 vCPUs (AMD EPYC).", "a core hole of a slab in VASP, in PBEsol and then r²SCAN and then HSE06, 3 runs (109 atoms): 302 to 418 s each on 16 vCPUs (AMD EPYC)."]}